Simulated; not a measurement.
{"formula": "CaMg5Rh6", "space_group": "Immm", "property": "relaxed structure and formation energy", "method": {"name": "r²SCAN", "program": "dft", "known_error": "On alloys and other crystals with few anions or none in our tests, it missed measured formation enthalpies by 0.05 eV per atom and volumes by 1.5% on average. Its competing phases and elements may have used any of our builds. Put on one zero, their energies agreed within 0.13 meV per atom in nine of ten, but about one magnetic run in fifty ended in another state."}, "notes": ["A learned potential took the relaxation's first steps, and DFT finished it. No distortion of lower symmetry was looked for, except any that an order of spins or orbitals brings, so the crystal may be unstable against one.", "The hull is built from a list of measured and predicted phases of these elements, in the same method. Most of those were relaxed by a learned potential and then loosely by DFT, which in a few left the potential's cell as it was.", "In our tests the cohesive energies of 22 transition metals missed by 0.4 eV per atom on average, and a compound carries its elements' errors in proportion.", "The states at the Fermi level are averaged over about 0.1 eV.", "A label such as Mg1 counts that element's sites, in the structure's order.", "The formation energy is relative to fcc Ca, hcp Mg and fcc Rh.", "Our list of phases has no other structure of this formula, so none was compared."], "structure": {"cell": {"a": 4.437, "b": 6.303, "c": 13.312}, "sites": [["Ca", "2a", 0, 0, 0], ["Mg", "2d", 0.5, 0, 0.5], ["Mg", "4i", 0, 0, 0.3309], ["Mg", "4j", 0.5, 0, 0.166], ["Rh", "4h", 0, 0.233, 0.5], ["Rh", "8l", 0, 0.2589, 0.1713]], "relaxed_in": "r²SCAN", "before_relaxation": {"source": "a calculated one from the Alexandria database", "space_group": "Immm", "cell": {"a": 4.464, "b": 6.4, "c": 13.394}, "sites": [["Ca", "2a", 0, 0, 0], ["Mg", "2d", 0.5, 0, 0.5], ["Mg", "4i", 0, 0, 0.3312], ["Mg", "4j", 0.5, 0, 0.1651], ["Rh", "4h", 0, 0.2328, 0.5], ["Rh", "8l", 0, 0.2592, 0.1719]]}}, "values": {"formation_energy_eV_per_atom": -0.403, "energy_above_hull_meV_per_atom": 56, "cohesive_energy_eV_per_atom": 4.01, "band_gap_eV": 0.0, "states_at_fermi_level_per_eV_per_atom": 0.48, "unenhanced_sommerfeld_coefficient_mJ_per_K2_per_mol_of_atoms": 1.12, "density_g_per_cm3": 6.95, "volume_Å3_per_atom": 15.51, "magnetic_order": "none", "dimensions_of_bonding": 3, "is_polar": false, "nearest_neighbours_Å": {"Mg–Rh": 2.65, "Ca–Rh": 2.78}, "neighbours": {"Ca": "8 Rh (4 at 2.78 and 4 at 2.80 Å) and 6 Mg (4 at 3.13 and 2 at 3.15 Å)", "Mg1": "8 Rh (4 at 2.66 and 4 at 2.74 Å), 2 Ca at 3.15 Å and 4 Mg at 3.16 Å", "Mg2": "8 Rh (2 at 2.68 and 6 at 2.69 Å) and 6 Mg (2 at 3.12, 2 at 3.15 and 2 at 3.16 Å)", "Mg3": "8 Rh (2 at 2.65, 4 at 2.75 and 2 at 2.78 Å), 4 Mg (2 at 3.12 and 2 at 3.15 Å) and 2 Ca at 3.13 Å", "Rh1": "6 Mg (2 at 2.66, 2 at 2.69 and 2 at 2.78 Å), 2 Ca at 2.78 Å and 5 Rh (1 at 2.94 and 4 at 3.18 Å)", "Rh2": "7 Mg at 2.65 to 2.75 Å, 1 Ca at 2.80 Å and 6 Rh at 3.04 to 3.26 Å"}, "lowest_mixture_of_other_formulas": [{"formula": "MgRh", "space_group": "Pm-3m", "share_of_atoms": 0.778, "formation_energy_eV_per_atom": -0.467, "structure_is_from": "the Materials Project"}, {"formula": "Ca2MgRh2", "space_group": "Immm", "share_of_atoms": 0.139, "formation_energy_eV_per_atom": -0.423, "structure_is_from": "OQMD"}, {"formula": "CaRh2", "space_group": "P6_3/mmc", "share_of_atoms": 0.083, "formation_energy_eV_per_atom": -0.448, "structure_is_by_analogy": true}], "energy_above_that_mixture_meV_per_atom": 56}, "notes_on_the_results": {"notes": ["No lower state came from starting with parallel spins."]}, "run_times": {"relaxation_and_ground_state": ["The learned potential PET-MAD, first guess at the structure, which DFT may not use (12 atoms): 21 s on 4 vCPUs (AMD EPYC).", "r²SCAN single point, 5 runs (12 atoms): from 8 s (48 k-points, spin-polarised) to 18 s (480 k-points) on 4 vCPUs (AMD EPYC), summing to 62 s.", "r²SCAN relaxation (12 atoms, 192 k-points, 4 steps): 10 s on 16 vCPUs (Intel Xeon).", "r²SCAN single point with band energies (12 atoms, 243 k-points, bands at 220 k-points): 28 s on 16 vCPUs (Intel Xeon).", "Together these used 16 vCPU-minutes."]}}